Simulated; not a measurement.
{"formula": "Ag4TeO5", "space_group": "C2/c", "property": "orbital make-up of the electronic states", "method": {"name": "r²SCAN, with Löwdin's projections of the states", "program": "our DFT code", "known_error": "In our tests on 61 crystals, our DFT code and VASP agreed within 0.05 eV on a centre and 1 point on a share nine times in ten, but another choice of orbitals often changes a share by 10 to 60% of itself, and typically moves a centre by 0.1 eV, or by 0.3 for an early metal's d and 0.7 for a metal's p."}, "notes": ["Our DFT code projects the states on free atoms' orbitals, made orthogonal by Löwdin's method, and our own script averages over energy, so counts and shares are approximate.", "A shell's centre is the mean energy of the middle 80% of its filled states, over all its element's atoms, and its marks are the means around their 10% and 90% points. Its count includes its share of the bonds, so a formally empty shell has one too.", "What a shell has below the lowest energy that is counted, as in the 2s bands of N, O and F, is left out, so its count can be short.", "Energies are from the valence-band top, and states are counted down to −12 eV, or −17 for Te 5s. A shell may have gaps between its marks, so its centre is a mean and needn't be a level. Weight in a distant band can pull a mark far out, and the centre too.", "The shares of the highest filled and the lowest empty state are means over any states that are degenerate with them. Those within 0.3 eV can differ, since a flatter band nearby can outweigh that state.", "These states are calculated without spin–orbit coupling, which would split Te 5p.", "The remaining notes are on the crystal's structure and ground state.", "A crystal with this formula and space group has been made, but this one began from another, predicted structure, and needn't have the same arrangement of atoms.", "r²SCAN puts Cu's and Ag's filled d levels too high, so such a compound's gap is typically 0.8 to 1.5 eV too narrow, and can close."], "caution": "Some of these results are doubtful; see the notes after them.", "values": {"filled_shells": {"Ag 4d": {"electrons_per_atom": 9.9, "centre_eV": -2.34, "lower_mark_eV": -4.0, "upper_mark_eV": -1.0}, "Te 5s": {"electrons_per_atom": 0.7, "centre_eV": -10.42, "lower_mark_eV": -11.0, "upper_mark_eV": -7.8}, "Te 5p": {"electrons_per_atom": 1.3, "centre_eV": -6.32, "lower_mark_eV": -7.3, "upper_mark_eV": -2.8}, "O 2p": {"electrons_per_atom": 5.0, "centre_eV": -3.63, "lower_mark_eV": -6.7, "upper_mark_eV": -0.8}}, "shares_within_0.3_eV_of_the_valence_band_top_percent": {"O 2p": 49, "Ag 4d": 46, "the rest": 5}, "shares_within_0.3_eV_of_the_conduction_band_bottom_percent": {"Ag 4d": 26, "O 2p": 25, "Te 5s": 4, "the rest": 44}, "shares_of_the_highest_filled_state_percent": {"O 2p": 49, "Ag 4d": 47, "the rest": 4}, "shares_of_the_lowest_empty_state_percent": {"Ag 4d": 34, "O 2p": 26, "Te 5s": 3, "the rest": 37}}, "structure": {"cell": {"a": 16.05, "b": 6.24, "c": 11.339, "beta": 105.28}, "sites": [["Ag", "4c", 0.25, 0.25, 0], ["Ag", "4e", 0, 0.0794, 0.25], ["Ag", "8f", 0.0624, 0.232, 0.0284], ["Ag", "8f", 0.0914, 0.3669, 0.7539], ["Ag", "8f", 0.2017, 0.1002, 0.2306], ["Te", "8f", 0.1499, 0.2761, 0.4946], ["O", "8f", 0.0581, 0.4358, 0.3926], ["O", "8f", 0.0884, 0.1491, 0.6003], ["O", "8f", 0.124, 0.0317, 0.3886], ["O", "8f", 0.1813, 0.4819, 0.1029], ["O", "8f", 0.2607, 0.1298, 0.5934]], "relaxed_in": "r²SCAN", "starting_structure": "a calculated one from the Alexandria database"}, "ground_state": {"method": "r²SCAN", "program": "our DFT code", "energy_above_hull_meV_per_atom": 10, "magnetic_order": "none"}, "notes_on_the_results": {"notes": ["The rest of the states lies in shells that aren't named, such as most elements' outer s, or in no orbital, as between the atoms. At the conduction-band bottom it is so large that the named shells are a poor description. Most metals' empty p shells aren't projected on, so their neighbours' counts and shares take in part of that weight.", "The remaining notes are on the crystal's structure and ground state.", "The crystal's relaxation moved far from the starting structure.", "The ground state's band edges weren't searched for again with spin–orbit coupling, so its gap with that may be too wide."]}, "run_times": {"this_property": ["Our DFT code, r²SCAN single point with density of states (40 atoms, 75 k-points, 500-point k-mesh for the density of states): 2.5 min on 16 vCPUs (AMD EPYC)."]}}